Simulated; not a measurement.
{"formula": "KMoCl5", "space_group": "C2/c", "property": "effective masses", "method": {"name": "r²SCAN+U+rVV10 without spin–orbit coupling or phonons, as the bare bands' conductivity masses, averaged over each edge's carriers at 300 K", "program": "The DFT code and BoltzTraP2 26.3.1"}, "notes": ["The layers lie in the bc plane.", "A carrier's mass is the harmonic mean over directions.", "The distance to the next band is the least at one k-point, among the states within 0.1 eV of the edge.", "The moments are held in their order, which a real crystal may have lost at 300 K. Another order, even of nearly the same energy, can halve or double a heavy mass.", "Values are capped at 50 mₑ. A heavier mass is only rough, and the interpolation's noise can make it far too light.", "These masses can depend strongly on the U, and with the same U two codes differed by a quarter in one of our tests. Real carriers in such a crystal may hop as small polarons, which are left out.", "The remaining notes are on the crystal's structure and ground state.", "r²SCAN+U+rVV10 can choose the wrong magnetic order, or give one to a crystal that really has none."], "caution": "Some of these results are doubtful; see the notes after them.", "structure": {"cell": {"a": 12.442, "b": 6.913, "c": 9.752, "beta": 111.83}, "sites": [["K", "4e", 0, 0.4867, 0.25], ["Mo", "4a", 0, 0, 0], ["Cl", "4e", 0, 0.9303, 0.25], ["Cl", "8f", 0.1266, 0.2674, 0.5395], ["Cl", "8f", 0.1573, 0.2124, 0.1029]], "relaxed_in": "r²SCAN+U+rVV10 (U = 2.7 eV on Mo)", "starting_structure": "a calculated one from the Alexandria database"}, "values": {"electron_mass_mₑ": 3.9, "electron_masses_by_direction_mₑ": {"along b": 1.3, "at 3° from a": "over 50", "at 3° from the normal to the ab plane": "over 50"}, "electron_mass_within_layers_mₑ": 2.6, "electron_density_of_states_mass_mₑ": 9.8, "effective_density_of_conduction_states_at_300_K_per_cm3": 7.7e+20, "distance_to_the_next_conduction_band_of_its_spin_eV": 0.0, "hole_mass_mₑ": 16, "hole_masses_by_direction_mₑ": {"at 5° from the normal to the ab plane": 9.9, "at 5° from a": 19, "along b": 28}, "hole_mass_within_layers_mₑ": 16, "hole_density_of_states_mass_mₑ": 13, "effective_density_of_valence_states_at_300_K_per_cm3": 1.2e+21, "distance_to_the_next_valence_band_of_its_spin_eV": 0.0}, "ground_state": {"method": "r²SCAN+U+rVV10", "program": "dft", "energy_above_hull_meV_per_atom": 85, "magnetic_order": "antiferromagnetic"}, "notes_on_the_results": {"notes": ["Electrons: 1.31 mₑ along b, 420 at 3° from a and 1000 at 3° from the normal to the ab plane, with a harmonic mean of 3.91. Within the layers the mass runs from 1.31 mₑ along b to 880 along c, with a harmonic mean of 2.61, or 2.55 with the heavier counted as 50. Their density-of-states mass, with all bands and valleys, is 9.83 mₑ. Two bands of one spin meet at the edge, to within 5 meV.", "The magnetic cell is twice as large as the crystal's primitive cell. That folds the bands, so the next band can be the same one, brought from another wavevector.", "The remaining notes are on the crystal's structure and ground state.", "The gap in r²SCAN+U+rVV10 may be too narrow, but a U on Mo or W can also open a gap in a crystal that is really a metal."], "on_the_method": {"known_error": "We have no test on magnets or on bands as narrow as its electrons' and holes', whose masses depend strongly on the functional and the U, and whose real carriers often hop as small polarons."}}, "run_times": {"this_property": ["r²SCAN+U+rVV10 single point with band energies, 6 runs (28 atoms, 60 k-points, spin-polarised): from 32 s (bands at 1 k-point) to 2.9 min (bands at 320 k-points) on 16 vCPUs (Intel Xeon), summing to 10 min.", "BoltzTraP2, band interpolation and Boltzmann transport (28 atoms, 16 bands, 323 irreducible k-points): 3 s on 4 vCPUs (AMD EPYC).", "Together these used 2.7 vCPU-hours."]}}